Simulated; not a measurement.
{"material": "Fm-3m HoAs(100) on I4/mmm Mn₃Ga(001)", "family": "joints between two conductors", "design": {"substrate": "Mn3Ga", "film": "HoAs", "fit": 1}, "method": "One abrupt interface between two stoichiometric slabs in vacuum, at 0 K, with the film strained to the substrate. Indices are on the axes of each space group's standard setting. Each crystal was relaxed beforehand in r²SCAN+rVV10 in VASP. The learned potential PET-MAD ranked its faces and endings, and with D3 chose the arrangement, and but for magnetic metals and some other magnets set the film's thinning and inner displacements and each slab's far face, which DFT holds as they are. r²SCAN+rVV10 in our DFT code (PAW, 480 eV, dipole correction) relaxed up to 6 Å on each side of the interface, and the same atoms of each slab alone, for up to three pairs of endings. The values are those of the pair with the highest work of separation less the cost of its two cuts, which is the potential's less what the bare slabs gain in DFT.", "check_against_measurements": {"summary": "The works were compared with published values for 30 pairs. The 6 pairs of solid elements, whose values rest on estimated surface energies, were 0.27 J/m² off (root mean square), but the 24 of a metal on a carbide, nitride or boride, mostly measured as liquid drops and then raised by 28% (the median by which the solid metals' calculated surface energies exceed their liquids' measured surface tensions), were 1.3 J/m² too high on average, and their differences hardly beat predicting none (1.15 against 1.26 J/m²). The work functions of 41 faces, nearly all of elements, were 0.31 eV off, and 0.11 eV too low on average. Works between other compounds, and the distance, are unchecked. About a fifth of the library was added after this comparison: most of its magnets, ordered alloys and semimetals, every crystal of over 24 atoms, and those with Pr, Nd or a noble gas.", "properties": {"work of separation": {"bar": "missed, with an error in a change of 1.18 J/m², against a bar of 0.45 and 1.44 for predicting no change", "least_change_taken_as_resolved": "1.45 J/m²"}, "contact potential": {"bar": "missed, with an error in a change of 0.41 eV, against a bar of 0.30 and 0.82 for predicting no change", "least_change_taken_as_resolved": "0.45 eV"}}}, "known_limit": "Where our DFT code holds a lanthanide's 4f shell in the core, it uses pslibrary's PAW files with an added f projector. That projector was set by agreement with VASP, so a repeat in VASP isn't wholly independent.", "warnings": ["r²SCAN often makes a magnetic metal's moments too large, as it may Mn₃Ga's.", "The 4f electrons of Ho are held in the core, as for a trivalent atom, by pslibrary's PAW files with an added f projector that was set by agreement with VASP.", "Nothing tests how far the two crystals would react in time, or whether this interface could be grown. Other faces, endings or oxygen contents can give very different values."], "caution": "Some of these results are doubtful; see the notes after them.", "substrate": {"formula": "Mn3Ga", "space_group": "I4/mmm", "lattice_lengths_A": [3.802, 3.802, 7.279], "face": "(001)", "cells_in_the_ending": 1, "outer_planes_before_relaxing": "Mn₂, MnGa at 1.8 Å", "on_the_relaxed_bare_face": "each element's outermost atom lies at a depth of 0.0 Å for Mn and 1.9 Å for Ga", "bare_work_function_eV": 4.29}, "film": {"formula": "HoAs", "space_group": "Fm-3m", "lattice_lengths_A": [5.763, 5.763, 5.763], "face": "(100)", "cells_in_the_ending": 1, "outer_planes_before_relaxing": "HoAs, HoAs at 2.9 Å", "on_the_relaxed_bare_face": "each element's outermost atom lies at a depth of 0.0 Å for As and 0.2 Å for Ho", "note": "The lattice lengths are the unstrained crystal's, and the bare levels the strained film's.", "bare_work_function_eV": 4.06}, "fit": "4 cells of HoAs(100) on 5 of Mn₃Ga(001), with [01-1] along [120], in 72.3 Å² and 112 atoms; the film is strained by +4.3% and +4.3% in the plane and −1.1% along its normal", "values": {"work_of_separation_J_per_m2": 1.84, "shortest_distance_across_A": 2.45, "contact_potential_eV": -0.23}, "standard_errors": {"contact_potential_eV": 0.22}, "definitions": {"work_of_separation_J_per_m2": "The energy to part the interface into two relaxed slabs, with the film still strained.", "shortest_distance_across_A": "The shortest distance between an atom of the substrate and one of the film.", "contact_potential_eV": "The film's work function less the substrate's, on the bare faces that join.", "standard_errors": "Rough allowances for tied endings, a field in a slab, charge in r²SCAN's bands or a semimetal's gap on the k-mesh. They aren't statistical, and leave out the method's own error."}, "search": ["the learned potential PET-MAD, with D3's dispersion, relaxed 32 placings of 2 pairs of endings, and has a work of separation of 2.54 J/m² for this one", "Mn₃Ga ends, before relaxing and in one cell of its face, in Mn₂, MnGa at 1.8 Å", "HoAs ends, before relaxing and in one cell of its face, in HoAs, HoAs at 2.9 Å", "the potential has no spin, and was given V in place of Mn and Y in place of Ho", "in the search, magnetic Mn₃Ga kept its bulk's structure throughout"], "other_endings": ["in the same DFT with Mn₃Ga ending in MnGa, Mn₂ at 1.8 Å, which ranks 0.58 J/m² behind: contact potential −0.32 eV and work of separation 1.29 J/m², with a bare work function of 4.37 eV for Mn₃Ga and As–Mn nearest across (its joined cell's furthest atom, of Mn, moved 0.22 Å)"], "bonding": "shortest distance across 2.45 Å (As–Mn, the film's atom first); contacts within 1.17 times their covalent radii and 0.7 Å of both atoms' shortest: As–Mn 13.8 per nm² at 2.45–2.94 Å, Ho–Mn 11.1 per nm² at 3.01–3.02 Å", "magnetism": ["bulk Mn₃Ga is ferrimagnetic, with 3.7 µB on Mn (opposed) and 2.9 µB on Mn and 2.0 µB for each formula unit, which came lowest from 10 collinear starts in VASP's r²SCAN before it was relaxed, by 82 meV for each magnetic atom; longer and non-collinear orders weren't tried, and the real crystal's may differ", "in our DFT code's spheres, which differ from VASP's, its magnetic atoms nearest the interface have 3.6 to 3.7 µB on Mn, against 4.0 µB on Mn at the bare face; inside the slab they have 2.9 to 3.6 µB on Mn", "with spins started as in the bulk, the joined cell has 46.0 µB, and its parts 50.7"], "moments_of_the_structures_atoms_bohr_magnetons": [-3.95, 0.06, 2.81, 2.8, -3.58, -0.08, 2.94, 2.94, -3.58, -0.08, 2.68, 2.68, -3.62, -0.09, 3.7, 3.73, -3.95, 0.06, 2.81, 2.81, -3.58, -0.08, 2.94, 2.94, -3.58, -0.08, 2.68, 2.68, -3.62, -0.07, 3.74, 3.73, -3.95, 0.06, 2.8, 2.8, -3.58, -0.08, 2.92, 2.94, -3.58, -0.08, 2.68, 2.67, -3.62, -0.09, 3.58, 3.7, -3.95, 0.06, 2.8, 2.81, -3.58, -0.08, 2.94, 2.92, -3.58, -0.08, 2.67, 2.68, -3.62, -0.09, 3.73, 3.58, -3.95, 0.06, 2.8, 2.8, -3.58, -0.08, 2.94, 2.94, -3.58, -0.08, 2.68, 2.68, -3.59, -0.09, 3.7, 3.7, -0.0, -0.0, -0.0, 0.0, -0.01, 0.01, -0.03, -0.0, -0.0, -0.0, -0.0, 0.0, 0.01, 0.01, -0.03, 0.03, -0.0, -0.0, -0.0, 0.0, -0.01, 0.01, -0.03, -0.02, -0.0, -0.0, -0.0, 0.0, -0.01, 0.01, -0.03, -0.0], "structure": {"cell_A": [[3.802, 7.605, 0.0], [-7.605, 3.802, 0.0], [0.0, 0.0, 38.4]], "symbols": "Mn Ga Mn Mn Mn Ga Mn Mn Mn Ga Mn Mn Mn Ga Mn Mn Mn Ga Mn Mn Mn Ga Mn Mn Mn Ga Mn Mn Mn Ga Mn Mn Mn Ga Mn Mn Mn Ga Mn Mn Mn Ga Mn Mn Mn Ga Mn Mn Mn Ga Mn Mn Mn Ga Mn Mn Mn Ga Mn Mn Mn Ga Mn Mn Mn Ga Mn Mn Mn Ga Mn Mn Mn Ga Mn Mn Mn Ga Mn Mn Ho As Ho As Ho As Ho As Ho As Ho As Ho As Ho As Ho As Ho As Ho As Ho As Ho As Ho As Ho As Ho As", "substrate_atoms": 80, "positions_from_the_learned_potential_A": [[-3.8, 3.8, 7.22], [-1.9, 5.7, 7.22], [-3.8, 5.7, 9.04], [-1.9, 3.8, 9.04], [-1.9, 5.7, 10.86], [-3.8, 3.8, 10.86], [-1.9, 3.8, 12.68], [-3.8, 5.7, 12.68], [-3.8, 3.8, 14.5], [-1.9, 5.7, 14.5], [-3.8, 5.7, 16.32], [-1.9, 3.8, 16.32], [-1.9, 5.7, 18.14], [-3.8, 3.8, 18.14], [-1.9, 3.8, 19.96], [-3.8, 5.7, 19.96], [-3.8, 7.6, 7.22], [-1.9, 9.51, 7.22], [-3.8, 9.51, 9.04], [-1.9, 7.6, 9.04], [-1.9, 9.51, 10.86], [-3.8, 7.6, 10.86], [-1.9, 7.6, 12.68], [-3.8, 9.51, 12.68], [-3.8, 7.6, 14.5], [-1.9, 9.51, 14.5], [-3.8, 9.51, 16.32], [-1.9, 7.6, 16.32], [-1.9, 9.51, 18.14], [-3.8, 7.6, 18.14], [-1.9, 7.6, 19.96], [-3.8, 9.51, 19.96], [-7.6, 3.8, 7.22], [-5.7, 5.7, 7.22], [0.0, 1.9, 9.04], [-5.7, 3.8, 9.04], [-5.7, 5.7, 10.86], [-7.6, 3.8, 10.86], [-5.7, 3.8, 12.68], [0.0, 1.9, 12.68], [-7.6, 3.8, 14.5], [-5.7, 5.7, 14.5], [0.0, 1.9, 16.32], [-5.7, 3.8, 16.32], [-5.7, 5.7, 18.14], [-7.6, 3.8, 18.14], [-5.7, 3.8, 19.96], [0.0, 1.9, 19.96], [0.0, 3.8, 7.22], [1.9, 5.7, 7.22], [0.0, 5.7, 9.04], [-5.7, 7.6, 9.04], [1.9, 5.7, 10.86], [0.0, 3.8, 10.86], [1.9, 3.8, 12.68], [0.0, 5.7, 12.68], [0.0, 3.8, 14.5], [1.9, 5.7, 14.5], [0.0, 5.7, 16.32], [1.9, 3.8, 16.32], [1.9, 5.7, 18.14], [0.0, 3.8, 18.14], [1.9, 3.8, 19.96], [0.0, 5.7, 19.96], [0.0, 7.6, 7.22], [-1.9, 1.9, 7.22], [-3.8, 1.9, 9.04], [1.9, 7.6, 9.04], [-1.9, 1.9, 10.86], [0.0, 7.6, 10.86], [1.9, 7.6, 12.68], [-3.8, 1.9, 12.68], [0.0, 7.6, 14.5], [-1.9, 1.9, 14.5], [-3.8, 1.9, 16.32], [1.9, 7.6, 16.32], [-1.9, 1.9, 18.14], [0.0, 7.6, 18.14], [1.9, 7.6, 19.96], [-3.8, 1.9, 19.96], [-5.71, 3.8, 31.04], [2.85, 6.65, 31.18], [2.86, 6.65, 28.27], [-5.7, 3.8, 28.24], [-5.7, 3.81, 25.35], [2.85, 6.66, 25.41], [2.84, 6.66, 22.63], [-5.71, 3.81, 22.5], [-3.8, 7.6, 31.04], [0.95, 2.85, 31.18], [0.95, 2.85, 28.27], [-3.8, 7.6, 28.24], [-3.8, 7.61, 25.42], [0.95, 2.86, 25.41], [0.95, 2.85, 22.62], [-3.8, 7.6, 21.92], [-1.9, 1.9, 31.04], [-0.95, 8.55, 31.18], [-0.95, 8.55, 28.27], [-1.9, 1.9, 28.24], [-1.9, 1.9, 25.42], [-0.95, 8.56, 25.41], [-0.95, 8.56, 22.62], [-1.9, 1.9, 21.89], [-0.0, 5.7, 31.04], [-2.85, 4.75, 31.18], [-2.85, 4.75, 28.27], [-0.0, 5.7, 28.24], [-0.0, 5.71, 25.35], [-2.85, 4.76, 25.41], [-2.85, 4.75, 22.63], [-0.0, 5.71, 22.5]], "relaxed_positions_A": [[-3.8, 3.8, 7.22], [-1.9, 5.7, 7.22], [-3.8, 5.7, 9.04], [-1.9, 3.8, 9.04], [-1.9, 5.7, 10.86], [-3.8, 3.8, 10.86], [-1.9, 3.8, 12.68], [-3.8, 5.7, 12.68], [-3.8, 3.8, 14.5], [-1.9, 5.7, 14.5], [-3.8, 5.7, 16.29], [-1.9, 3.8, 16.29], [-1.9, 5.69, 18.1], [-3.83, 3.81, 18.06], [-1.9, 3.82, 19.92], [-3.82, 5.72, 19.93], [-3.8, 7.6, 7.22], [-1.9, 9.51, 7.22], [-3.8, 9.51, 9.04], [-1.9, 7.6, 9.04], [-1.9, 9.51, 10.86], [-3.8, 7.6, 10.86], [-1.9, 7.6, 12.68], [-3.8, 9.51, 12.68], [-3.8, 7.6, 14.5], [-1.9, 9.51, 14.5], [-3.8, 9.51, 16.29], [-1.89, 7.61, 16.29], [-1.89, 9.51, 18.1], [-3.8, 7.61, 18.03], [-1.91, 7.59, 19.93], [-3.78, 9.49, 19.93], [-7.6, 3.8, 7.22], [-5.7, 5.7, 7.22], [0.0, 1.9, 9.04], [-5.7, 3.8, 9.04], [-5.7, 5.7, 10.86], [-7.6, 3.8, 10.86], [-5.7, 3.8, 12.68], [0.0, 1.9, 12.68], [-7.6, 3.8, 14.5], [-5.7, 5.7, 14.5], [-0.0, 1.9, 16.29], [-5.7, 3.8, 16.29], [-5.72, 5.7, 18.1], [-7.58, 3.8, 18.06], [-5.7, 3.8, 20.15], [0.01, 1.9, 19.92], [0.0, 3.8, 7.22], [1.9, 5.7, 7.22], [0.0, 5.7, 9.04], [-5.7, 7.6, 9.04], [1.9, 5.7, 10.86], [0.0, 3.8, 10.86], [1.9, 3.8, 12.68], [0.0, 5.7, 12.68], [0.0, 3.8, 14.5], [1.9, 5.7, 14.5], [0.0, 5.7, 16.29], [1.89, 3.8, 16.29], [1.9, 5.72, 18.1], [0.0, 3.83, 18.06], [1.91, 3.82, 19.93], [0.0, 5.7, 20.15], [0.0, 7.6, 7.22], [-1.9, 1.9, 7.22], [-3.8, 1.9, 9.04], [1.9, 7.6, 9.04], [-1.9, 1.9, 10.86], [0.0, 7.6, 10.86], [1.9, 7.6, 12.68], [-3.8, 1.9, 12.68], [0.0, 7.6, 14.5], [-1.9, 1.9, 14.5], [-3.8, 1.9, 16.29], [1.9, 7.61, 16.29], [-1.9, 1.9, 18.07], [-0.0, 7.58, 18.06], [1.9, 7.59, 19.92], [-3.82, 1.9, 19.92], [-5.71, 3.81, 30.99], [2.85, 6.66, 31.13], [2.85, 6.66, 28.23], [-5.71, 3.81, 28.2], [-5.7, 3.81, 25.38], [2.85, 6.66, 25.39], [2.86, 6.64, 22.62], [-5.7, 3.81, 22.6], [-3.81, 7.61, 30.99], [0.95, 2.85, 31.13], [0.95, 2.85, 28.23], [-3.8, 7.61, 28.2], [-3.8, 7.61, 25.36], [0.94, 2.85, 25.39], [0.97, 2.87, 22.62], [-3.8, 7.61, 22.18], [-1.9, 1.9, 30.99], [-0.95, 8.56, 31.13], [-0.95, 8.56, 28.23], [-1.9, 1.9, 28.2], [-1.9, 1.9, 25.39], [-0.94, 8.56, 25.39], [-0.97, 8.55, 22.62], [-1.9, 1.9, 22.02], [-0.0, 5.71, 30.99], [-2.85, 4.76, 31.13], [-2.85, 4.76, 28.23], [-0.0, 5.71, 28.2], [-0.0, 5.71, 25.38], [-2.85, 4.75, 25.39], [-2.86, 4.77, 22.62], [-0.0, 5.71, 22.6]], "largest_force_eV_per_A": 0.047}, "notes_on_the_results": {"warnings": ["HoAs has few states at its Fermi level, which its faces, strain or doping can therefore move, and it's calculated without spin–orbit coupling. On this k-mesh its slab shows a gap of 0.44 eV, within which that level is unsure, and the standard errors allow half of it."]}, "run_times": ["structure search with the learned potential PET-MAD and D3 (112 atoms): 90 s on 16 vCPUs (Intel Xeon).", "r²SCAN+rVV10 relaxation of a slab in our DFT code, 5 runs (32 to 112 atoms): 33 to 1,058 s each on 16 vCPUs (AMD EPYC, Intel Xeon).", "r²SCAN+rVV10 single point of a slab in our DFT code (112 atoms): 2,153 s on 60 vCPUs (Intel Xeon).", "r²SCAN+rVV10 single point of a slab in our DFT code, 3 runs (32 to 80 atoms): 40 to 323 s each on 16 vCPUs (AMD EPYC, Intel Xeon).", "r²SCAN+rVV10 single point of a slab in our DFT code (112 atoms): 366 s on 60 vCPUs (AMD EPYC)."]}